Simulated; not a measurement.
{"formula": "BaPtIn2Ge", "space_group": "I4mm", "property": "electric field gradients and quadrupole couplings", "method": {"name": "r²SCAN", "program": "dft", "known_error": "These runs use's own PAW data, which differ from the ground state's."}, "notes": ["The gradients are for atoms at rest. Vzz is the tensor's principal value of largest size. A coupling is the size of eQVzz/h, for the isotope's tabulated quadrupole moment Q (Stone, IAEA, INDC(NDS)-0833, 2021).", "Spin–orbit coupling is left out, which can move the gradients at and beside Pt and In. In our tests it moved some heavy elements' by next to nothing, and Bi's in Bi₂Se₃ by over half.", "We haven't compared a gradient at Pt with measurement, so the known error doesn't cover it."], "caution": "Some of these results are doubtful; see the notes after them.", "values": {"sites": {"Ba": {"Vzz_1e21_V_per_m2": 7.85, "asymmetry": 0.0, "isotope": "137Ba", "quadrupole_coupling_size_MHz": 44.8, "highest_NQR_line_MHz": 22.4}, "Pt": {"Vzz_1e21_V_per_m2": -8.33, "asymmetry": 0.0, "Vzz_axis": "along c (towards a neighbouring Ge)"}, "In": {"Vzz_1e21_V_per_m2": 13.1, "asymmetry": 0.21, "isotope": "115In", "quadrupole_coupling_size_MHz": 245, "highest_NQR_line_MHz": 40.6}, "Ge": {"Vzz_1e21_V_per_m2": -3.33, "asymmetry": 0.0, "isotope": "73Ge", "quadrupole_coupling_size_MHz": 15.8, "highest_NQR_line_MHz": 2.63}}}, "structure": {"cell": {"a": 4.678, "c": 11.43}, "sites": [["Ba", "2a", 0, 0, 0], ["Pt", "2a", 0, 0, 0.3703], ["In", "4b", 0, 0.5, 0.2478], ["Ge", "2a", 0, 0, 0.5866]], "relaxed_in": "r²SCAN", "starting_structure": "a guess, made by putting other elements into another crystal's structure, and relaxing or resizing it with learned potentials"}, "ground_state": {"method": "r²SCAN", "program": "dft", "energy_above_hull_meV_per_atom": 0, "magnetic_order": "none"}, "notes_on_the_results": {"notes": ["By Löwdin's projections in the DFT code, Pt's d orbitals hold 9.08 electrons, and dxy + dx²−y² − (dxz + dyz)/2 − dz² is +0.05, with z along the axis of Vzz. These counts move charge from anions to cations, so they compare only between sites with like neighbours, and to about 0.03 electron. A positive imbalance makes Vzz more positive, but uneven p orbitals, which aren't counted, often outweigh it.", "The gradient at Pt is what is left of large parts that cancel.", "At Ba, In and Ge, a coarser mesh of k-points may change the gradient by up to a quarter, or by 0.04 × 10²¹ V/m² where it is small."]}, "run_times": {"this_property": ["r²SCAN single point with electric field gradients (5 atoms, 3,087 k-points): 44 s on 4 vCPUs (Intel Xeon).", "r²SCAN single point with electric field gradients on a coarser k-mesh as a check (5 atoms, 1,600 k-points): 24 s on 4 vCPUs (Intel Xeon).", "r²SCAN single point (5 atoms, 864 k-points): 24 s on 4 vCPUs (AMD EPYC).", "Together these used 6.1 vCPU-minutes."]}}